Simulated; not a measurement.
{"formula": "Rb6O(PO4)Cl", "space_group": "F-43m", "property": "refractive index and optical absorption", "method": {"name": "r²SCAN by independent particles, moved to HSE06's gap, without excitons, local fields, phonons or spin–orbit coupling", "program": "dft", "known_error": "In our tests on 54 crystals with direct gaps over 1.2 eV, it missed the refractive index measured below the gap by 3% on average, while Abbe numbers were about a quarter too high, and absorption near the edge was often only half the measured."}, "notes": ["The onsets share the error of HSE06's gap. In our tests on 150 semiconductors to which it gave 1 to 4 eV, HSE06 missed the measured gap by 0.3 eV on average, and was up to about 1 eV too narrow in ionic ones.", "The remaining notes are on the crystal's structure and ground state.", "The gap in r²SCAN is typically 20 to 30% too narrow, by our tests."], "structure": {"cell": {"a": 10.954}, "sites": [["Rb", "24f", 0.2417, 0, 0], ["P", "4c", 0.25, 0.25, 0.25], ["O", "4a", 0, 0, 0], ["O", "16e", 0.3319, 0.3319, 0.3319], ["Cl", "4d", 0.75, 0.75, 0.75]], "relaxed_in": "r²SCAN", "starting_structure": "a calculated one from the Open Quantum Materials Database"}, "values": {"refractive_index_at_long_wavelengths": 1.59, "electronic_permittivity": 2.54, "refractive_index_at_589_nm": 1.63, "abbe_number": 18, "onset_of_direct_absorption_at_1_per_μm_eV": 3.11, "onset_above_band_gap_eV": 0.11, "onset_of_direct_absorption_at_10_per_μm_eV": 3.98, "direct_absorption_at_589_nm_per_μm": 0, "efficiency_of_an_ideal_solar_cell_0.5_μm_thick_by_direct_absorption_percent": 3.2}, "ground_state": {"method": "r²SCAN", "program": "dft", "energy_above_hull_meV_per_atom": 65, "magnetic_order": "none"}, "notes_on_the_results": {"notes": ["Every transition is moved up by 0.83 eV, which makes the least direct gap 3.08 eV, as in HSE06. The band gap in HSE06 is 3.00 eV, and without phonons nothing is absorbed between the two.", "The transition across r²SCAN's least direct gap, at Γ, is weak: its Kane energy 2|p|²/m is 0.76 eV, as a mean over polarisations. That is summed over the 3 transitions within about 0.03 eV of the lowest. The first transition at that point whose mean Kane energy is 1 eV or more lies 2.34 eV higher.", "Up to 10 eV, the mean ε₂, smoothed by 0.1 eV, has 6 peaks, of which the lowest in energy and the most prominent are 2.1 at 4.1 eV, 0.55 at 4.9 eV, 1.3 at 7.3 eV and 2.3 at 9.0 eV.", "Sunlight (AM1.5G) offers 1.8 mA/cm² above the band gap of 3.00 eV, of which a film 500 nm thick on a mirror, with no reflection at its front, absorbs 1.3 by direct transitions. With only the radiative loss of a perfect absorber with that gap, a film's efficiency would be 3.2%."]}, "run_times": {"this_property": ["HSE06 single point with band energies (13 atoms, 3×3×3 k-mesh, bands at 3 k-points): 12 s on 16 vCPUs (AMD EPYC).", "r²SCAN single point with independent-particle optics (13 atoms, 4×4×4 k-mesh, 108 bands, k·p interpolation between the k-points): 40 s on 4 vCPUs (Intel Xeon).", "r²SCAN single point with independent-particle optics (13 atoms, 4×4×4 k-mesh, 1 k-point for the optics, 24 empty bands): 20 s on 4 vCPUs (Intel Xeon).", "Together these used 7.2 vCPU-minutes."]}}